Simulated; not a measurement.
{"formula": "K2Li2CdF6", "space_group": "C2/m", "property": "relaxed structure and formation energy", "method": {"name": "r²SCAN", "program": "dft", "known_error": "On oxides and halides in our tests, it missed measured formation enthalpies by 0.07 eV per atom and volumes by 1% on average. Its competing phases and elements may have used any of our builds. Put on one zero, their energies agreed within 0.13 meV per atom in nine of ten, but about one magnetic run in fifty ended in another state."}, "notes": ["A learned potential took the relaxation's first steps, and DFT finished it. No distortion of lower symmetry was looked for, except any that an order of spins or orbitals brings, so the crystal may be unstable against one.", "The hull is built from a list of measured and predicted phases of these elements, in the same method. Most of those were relaxed by a learned potential and then loosely by DFT, which in a few left the potential's cell as it was.", "A label such as F1 counts that element's sites, in the structure's order.", "The formation energy is relative to bcc K, bcc Li, hcp Cd and F₂ molecules.", "Our list of phases has no other structure of this formula, so none was compared.", "The gap of a halide in r²SCAN is typically 25 to 35% too narrow, by our tests."], "structure": {"cell": {"a": 10.064, "b": 5.892, "c": 6.26, "beta": 116.64}, "sites": [["K", "4i", 0.2101, 0, 0.6674], ["Li", "4i", 0.4356, 0, 0.2488], ["Cd", "2a", 0, 0, 0], ["F", "4i", 0.2418, 0, 0.1156], ["F", "8j", 0.0443, 0.2536, 0.2906]], "relaxed_in": "r²SCAN", "before_relaxation": {"source": "a calculated one from the Alexandria database", "space_group": "C2/m", "cell": {"a": 10.251, "b": 6.034, "c": 6.415, "beta": 116.87}, "sites": [["K", "4i", 0.2093, 0, 0.6644], ["Li", "4i", 0.4348, 0, 0.2409], ["Cd", "2a", 0, 0, 0], ["F", "4i", 0.2401, 0, 0.1062], ["F", "8j", 0.0458, 0.2539, 0.289]]}}, "values": {"formation_energy_eV_per_atom": -2.847, "energy_above_hull_meV_per_atom": 69, "cohesive_energy_eV_per_atom": 3.87, "band_gap_eV": 5.63, "gap_is_direct": true, "least_direct_gap_eV": 5.63, "density_g_per_cm3": 3.19, "volume_Å3_per_atom": 15.08, "magnetic_order": "none", "dimensions_of_bonding": 3, "is_polar": false, "nearest_neighbours_Å": {"Li–F": 1.74, "Cd–F": 2.21, "K–F": 2.66}, "neighbours": {"K": "9 F at 2.66 to 3.19 Å [1 more F at 3.61 Å]", "Li": "3 F (1 at 1.74 and 2 at 1.77 Å) [LiF₃ trigonal plane]", "Cd": "6 F (2 at 2.21 and 4 at 2.24 Å) [CdF₆ octahedron, angles 84 to 96°]", "F1": "1 Li at 1.74 Å, 1 Cd at 2.21 Å and 3 K (1 at 2.68 and 2 at 3.19 Å)", "F2": "1 Li at 1.77 Å, 1 Cd at 2.24 Å and 3 K (1 at 2.66, 1 at 2.78 and 1 at 3.08 Å)"}, "shortest_distances_of_other_pairs_Å": {"Li–Li": 2.81, "K–Li": 3.31, "Li–Cd": 3.53, "K–Cd": 3.57, "K–K": 3.78}, "lowest_mixture_of_other_formulas": [{"formula": "KCdF3", "space_group": "Pnma", "share_of_atoms": 0.455, "formation_energy_eV_per_atom": -2.707, "structure_is_from": "the Materials Project"}, {"formula": "LiF", "space_group": "Fm-3m", "share_of_atoms": 0.364, "formation_energy_eV_per_atom": -3.171, "structure_is_from": "the Materials Project"}, {"formula": "KF", "space_group": "Fm-3m", "share_of_atoms": 0.182, "formation_energy_eV_per_atom": -2.929, "structure_is_from": "the Materials Project"}], "energy_above_that_mixture_meV_per_atom": 69}, "notes_on_the_results": {"notes": ["Through its 3 F, Li shares corners with 3 Cd. Through its 6 F, Cd shares corners with 6 Li. That count leaves out K.", "No moments survive from a start with parallel spins.", "The band gap is direct, at Γ. The valence bands are as high at the zone-boundary point k = (1, 0, 0), to within 0.01 eV. Here k is in the reciprocal axes of the conventional cell."]}, "run_times": {"relaxation_and_ground_state": ["The learned potential PET-MAD, first guess at the structure, which DFT may not use (11 atoms): 13 s on 4 vCPUs (AMD EPYC).", "r²SCAN single point, 2 runs (11 atoms): 13 s (60 k-points, spin-polarised) and 19 s (231 k-points) on 4 vCPUs (Intel Xeon).", "r²SCAN relaxation (11 atoms, 60 k-points, 6 steps): 20 s on 4 vCPUs (Intel Xeon).", "r²SCAN single point with band energies (11 atoms, 60 k-points, bands at 116 k-points): 11 s on 16 vCPUs (Intel Xeon).", "r²SCAN single point with band energies (11 atoms, 60 k-points, bands at 23 k-points): 8 s on 4 vCPUs (Intel Xeon).", "Together these used 7.8 vCPU-minutes."]}}